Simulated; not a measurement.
{"formula": "ZrMnZn11", "space_group": "C2/m", "property": "altermagnetism and spin splitting", "method": {"name": "r²SCAN", "program": "dft", "known_error": "Its classing of a given order agreed with a second analysis for all 137 antiferromagnets in our tests, so it is as sure as the calculated order and structure."}, "notes": ["The remaining notes are on the crystal's structure and ground state.", "r²SCAN can give a metal moments that are too large, or that the real one lacks, and can choose the wrong order."], "structure": {"cell": {"a": 5.15, "b": 12.174, "c": 6.587, "beta": 112.35}, "sites": [["Zr", "2a", 0, 0, 0], ["Mn", "2c", 0, 0, 0.5], ["Zn", "2d", 0, 0.5, 0.5], ["Zn", "4e", 0.25, 0.25, 0], ["Zn", "8j", 0.1067, 0.3932, 0.2127], ["Zn", "8j", 0.1674, 0.1744, 0.3506]], "relaxed_in": "r²SCAN", "starting_structure": "a calculated one from the Alexandria database"}, "values": {"is_altermagnet": false, "largest_spin_moment_within_a_sphere_μB": 3.53}, "ground_state": {"method": "r²SCAN", "program": "dft", "energy_above_hull_meV_per_atom": 23, "magnetic_order": "antiferromagnetic"}, "notes_on_the_results": {"notes": ["In the calculated order, spins are parallel out to 5.15 Å, and opposed in all of the Mn–Mn pairs at 6.59 Å and in all at 6.61 Å. The real crystal's pattern can be another.", "It isn't an altermagnet, since a translation takes one spin's atoms to the other's, which makes the two spins' bands the same at every k-point. None of the orders that were searched is one."]}}